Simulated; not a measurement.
{"formula": "RbMnNpBr6", "space_group": "P-31c", "property": "relaxed structure and formation energy", "method": {"name": "r²SCAN+U+rVV10 (U = 1.7 eV on Mn)", "program": "dft", "known_error": "On oxides and halides with a U in our tests, it missed measured formation enthalpies by 0.03 eV per atom and volumes by 2% on average."}, "notes": ["A learned potential took the relaxation's first steps, and DFT finished it. No distortion of lower symmetry was looked for, except any that an order of spins or orbitals brings, so the crystal may be unstable against one.", "The values with spin–orbit coupling rest on a further run, with no atom moved and the spins started along c. All the others leave it out. With Pa to Cm we haven't tested the coupling's effect on the formation energy against measurement, and it can differ much between functionals and between programs.", "The hull is built from a list of measured and predicted phases of these elements, in the same method. Most of those were relaxed by a learned potential and then loosely by DFT, which in a few left the potential's cell as it was.", "The energies of the metals with a U, and of O₂, F₂ and Cl₂, each have a shift that is fitted to measured formation enthalpies.", "Our list of phases has no other structure of this formula, so none was compared.", "A partly filled 5f shell has several states in r²SCAN, and a calculation can end in one that is up to 0.1 eV per atom above the lowest, with another gap and another ranking of the magnetic orders.", "The moments on neptunium are the spins alone, without the orbital moment, which opposes the spin and is usually as large or larger. The real moments on neptunium, and their order, may be quite different, or they may vanish.", "Neptunium has no stable isotope, so this crystal is radioactive.", "Its gap is called direct or indirect in the zone of the magnetic cell, which is twice as large as the crystal's primitive cell and folds its bands. r²SCAN puts the filled 5f levels of neptunium too high and the empty ones too low, so the real gap may be much wider than r²SCAN's, as it was by 1.5 to 2 eV in our tests of three dioxides.", "r²SCAN+U+rVV10 can choose the wrong magnetic order, or give one to a crystal that really has none."], "caution": "Some of these results are doubtful; see the notes after them.", "values": {"formation_energy_eV_per_atom": -1.691, "energy_above_hull_meV_per_atom": 61, "band_gap_eV": 1.92, "gap_is_direct": false, "least_direct_gap_eV": 1.95, "density_g_per_cm3": 4.34, "volume_Å3_per_atom": 36.45, "magnetic_order": "antiferromagnetic", "kind_of_order_is_decided_in_this_method": true, "net_moment_μB_per_formula_unit": 0.0, "formation_energy_with_spin_orbit_eV_per_atom": -1.656, "band_gap_with_spin_orbit_eV": 1.85, "dimensions_of_bonding": 3, "is_polar": false, "nearest_neighbours_Å": {"Mn–Br": 2.71, "Np–Br": 2.9, "Rb–Br": 3.36}, "neighbours": {"Rb": "6 Br at 3.36 Å [RbBr₆ octahedron]", "Mn": "6 Br at 2.71 Å [MnBr₆ octahedron, angles 86 to 98°]", "Np": "6 Br at 2.90 Å [NpBr₆ octahedron, angles 79 to 98°]", "Br": "1 Mn at 2.71 Å, 1 Np at 2.90 Å and 1 Rb at 3.36 Å"}, "lowest_mixture_of_other_formulas": [{"formula": "Rb2NpBr5", "space_group": "Pnma", "share_of_atoms": 0.444, "formation_energy_eV_per_atom": -2.021, "structure_is_by_analogy": true}, {"formula": "MnBr2", "space_group": "P-3m1", "share_of_atoms": 0.333, "formation_energy_eV_per_atom": -1.259, "structure_is_from": "the Materials Project"}, {"formula": "NpBr3", "space_group": "P6_3/m", "share_of_atoms": 0.222, "formation_energy_eV_per_atom": -1.952, "structure_is_from": "the Materials Project"}], "energy_above_that_mixture_meV_per_atom": 61}, "structure": {"cell": {"a": 7.275, "c": 14.316}, "sites": [["Rb", "2b", 0, 0, 0], ["Mn", "2c", "1/3", "2/3", 0.25], ["Np", "2d", "2/3", "1/3", 0.25], ["Br", "12i", 0.0201, 0.384, 0.1377]], "relaxed_in": "r²SCAN+U+rVV10 (U = 1.7 eV on Mn)", "before_relaxation": {"source": "a calculated one from the Alexandria database", "space_group": "P-31c", "cell": {"a": 7.288, "c": 15.244}, "sites": [["Rb", "2b", 0, 0, 0], ["Mn", "2c", "1/3", "2/3", 0.25], ["Np", "2d", "2/3", "1/3", 0.25], ["Br", "12i", 0.0186, 0.3819, 0.145]]}}, "notes_on_the_results": {"notes": ["Through its 6 Br, Mn shares edges with 3 Np. Through its 6 Br, Np shares edges with 3 Mn. That count leaves out Rb.", "The formation energy is relative to bcc Rb, Mn's fitted energy, α-Np and solid Br₂.", "In its magnetic order, a distortion strains the crystal by up to 1.0% and shifts atoms by up to 0.05 Å, which is averaged out in the structure that is given.", "Occupations of the d shells' natural orbitals, out of 1 for each spin, with U = 1.7 eV on Mn: Mn, majority 1.00 × 5 and minority 0.10 × 2, 0.02 × 3."]}, "run_times": {"relaxation_and_ground_state": ["The learned potential PET-OMat, first guess at the structure, which DFT may not use (18 atoms): 10 s on 4 vCPUs (AMD EPYC).", "r²SCAN+U+rVV10 single point, 10 runs (spin-polarised): from 16 s (18 atoms, 32 k-points, light settings) to 2.0 min (36 atoms, 16 k-points, light settings) on 16 vCPUs, summing to 8.3 min.", "r²SCAN+U+rVV10 single point, 6 runs (18 atoms, spin-polarised, light settings): from 23 s to 68 s (both of those: 12 k-points) on 4 vCPUs (AMD EPYC), summing to 3.8 min.", "r²SCAN+U+rVV10 relaxation, 4 runs (spin-polarised): from 67 s (18 atoms, 75 k-points, 2 steps) to 3.1 min (18 atoms, 32 k-points, 11 steps) on 16 vCPUs, summing to 8.9 min.", "r²SCAN+U+rVV10 relaxation (36 atoms, 8 k-points, spin-polarised, 11 steps): 12 min on 32 vCPUs (AMD EPYC).", "r²SCAN+U+rVV10 relaxation, with its SCF unconverged (36 atoms, 8 k-points, spin-polarised): 2.5 min on 16 vCPUs (AMD EPYC).", "r²SCAN+U+rVV10 single point with band energies, 3 runs (36 atoms, spin-polarised): from 1.7 min (6 k-points, bands at 8 k-points) to 3.4 min (36 k-points, bands at 57 k-points) on 16 vCPUs (AMD EPYC), summing to 7.6 min.", "r²SCAN+U+rVV10+SOC single point with band energies (36 atoms, 6 k-points, bands at 8 k-points): 16 min on 16 vCPUs (Intel Xeon).", "Together these used 18 vCPU-hours."]}}